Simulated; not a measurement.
{"formula": "Cs2KTbCl6", "space_group": "Fm-3m", "property": "phonon spectrum", "method": {"name": "harmonic phonons by finite displacements in r²SCAN+rVV10", "program": "Our DFT code for the forces and phonopy 4.13 for the interpolation, with our own scripts for the force constants and sums", "known_error": "In our tests of r²SCAN, 11 of 136 crystals with a measured structure had an imaginary mode, and in 7 crystals whose lowest mode was at 20i to 73i cm⁻¹, VASP's lay within 9 cm⁻¹ of it."}, "notes": ["The force constants are from frozen waves at 6 distinct wavevectors, on a superlattice that is at least 22 Å across.", "The LO–TO splitting is from Born charges and ε∞ found by perturbation theory in our DFT code with r²SCAN.", "The optical frequencies at Γ are without the shift of the longitudinal modes.", "The zone's boundary is listed only where a wave doubles the cell.", "The dispersion's lines are in the reciprocal axes of the conventional cell, and run from Γ up to the wave that doubles the primitive cell. A point with * is interpolated, which is least sure for the lowest branches, and can make a real mode imaginary. At ζ = 0 the longitudinal modes have their shift for that direction.", "A negative frequency is an imaginary one.", "Our tests of these vibrations against measurement had no crystal with a partly filled 4f shell in the core.", "The remaining notes are on the crystal's structure and ground state.", "A real form can lie above another if it is made at high pressure or temperature. DFT can also misrank two forms, as r²SCAN puts rutile above anatase, and hcp Co above bcc.", "Tb is calculated as trivalent, with its 4f electrons held in the core, so their moment and levels are left out. Its PAW file is pslibrary's, regenerated with an added f projector that was set by agreement with VASP.", "The gap in r²SCAN+rVV10 is usually too narrow, but the 4f levels that are left out, above all Pr's and Tb's, can really lie inside a wide gap, and make the real one narrower still."], "caution": "Some of these results are doubtful; see the notes after them.", "structure": {"cell": {"a": 11.095}, "sites": [["Cs", "8c", 0.25, 0.25, 0.25], ["K", "4a", 0, 0, 0], ["Tb", "4b", 0.5, 0.5, 0.5], ["Cl", "24e", 0.2635, 0, 0]], "relaxed_in": "r²SCAN+rVV10", "starting_structure": "a calculated one from the Materials Project"}, "values": {"has_imaginary_modes": true, "most_imaginary_frequency_cm-1": -43, "most_imaginary_at": "Γ", "highest_frequency_cm-1": 308, "optical_frequencies_at_gamma_cm-1": [-43, -43, -43, 30, 30, 30, 32, 32, 32, 52, 52, 52, 86, 86, 86, 108, 108, 108, 167, 167, 167, 253, 253, 269, 269, 269, 299], "highest_longitudinal_frequency_at_gamma_cm-1": 300, "frequencies_at_zone_boundary_cm-1": {"X": [-42, 19, 19, 21, 21, 26, 26, 26, 32, 32, 41, 48, 57, 58, 58, 91, 91, 98, 98, 103, 115, 168, 168, 173, 253, 269, 269, 271, 272, 298], "L": [-31, -25, -25, 27, 27, 29, 29, 30, 38, 41, 41, 44, 63, 64, 64, 103, 103, 106, 106, 113, 120, 144, 144, 149, 258, 258, 266, 266, 292, 308]}, "dispersion_cm-1": {"(ζ, 0, 0)": {"ζ = 0": [-43, -43, -43, 0, 0, 0, 30, 30, 30, 32, 32, 50, 52, 52, 52, 86, 86, 108, 108, 108, 111, 167, 167, 167, 253, 253, 269, 269, 299, 300], "ζ = 1/2": [-43, -30, -30, 16, 16, 28, 28, 28, 33, 33, 38, 54, 55, 55, 66, 87, 87, 105, 105, 112, 119, 147, 167, 167, 253, 261, 269, 269, 287, 303], "ζ = 1": [-42, 19, 19, 21, 21, 26, 26, 26, 32, 32, 41, 48, 57, 58, 58, 91, 91, 98, 98, 103, 115, 168, 168, 173, 253, 269, 269, 271, 272, 298]}, "(ζ, ζ, 0)": {"ζ = 0": [-43, -43, -43, 0, 0, 0, 30, 30, 30, 32, 32, 50, 52, 52, 52, 86, 86, 108, 108, 108, 111, 167, 167, 167, 253, 253, 269, 269, 299, 300], "ζ = 1/2": [-31, -27, -27, 22, 27, 28, 28, 31, 34, 36, 42, 53, 56, 61, 64, 89, 104, 105, 106, 110, 119, 144, 148, 169, 257, 258, 266, 270, 288, 305], "ζ = 1": [-42, 19, 19, 21, 21, 26, 26, 26, 32, 32, 41, 48, 57, 58, 58, 91, 91, 98, 98, 103, 115, 168, 168, 173, 253, 269, 269, 271, 272, 298]}, "(ζ, ζ, ζ)": {"ζ = 0": [-43, -43, -43, 0, 0, 0, 30, 30, 30, 32, 32, 50, 52, 52, 52, 86, 86, 108, 108, 108, 111, 167, 167, 167, 253, 253, 269, 269, 299, 300], "ζ = 1/4*": [-38, -36, -36, 23, 23, 28, 29, 29, 33, 38, 38, 48, 55, 57, 57, 93, 93, 106, 106, 110, 116, 157, 157, 159, 256, 256, 267, 267, 294, 305], "ζ = 1/2": [-31, -25, -25, 27, 27, 29, 29, 30, 38, 41, 41, 44, 63, 64, 64, 103, 103, 106, 106, 113, 120, 144, 144, 149, 258, 258, 266, 266, 292, 308]}}, "density_of_states": {"bin_width_cm-1": 20, "percent_of_modes": [2, 23, 13, 4, 7, 13, 0, 5, 5, 0, 0, 0, 5, 9, 3, 3], "percent_imaginary": 9.0}, "mean_frequency_cm-1": null, "zero_point_energy_meV_per_atom": null, "vibrational_entropy_J_per_K_mol_atoms": null, "isochoric_heat_capacity_J_per_K_mol_atoms": null}, "ground_state": {"method": "r²SCAN+rVV10", "program": "our DFT code", "energy_above_hull_meV_per_atom": 13, "magnetic_order_without_4f_moments": "none"}, "notes_on_the_results": {"notes": ["There are imaginary modes at 6 of the 6 wavevectors that were calculated. The lowest calculated mode is 43i cm⁻¹ at Γ. It has 100% of its kinetic energy on Cl. Cl moves furthest. So the crystal would distort at 0 K, unless zero-point motion prevents it. Heat can make such a structure stable, which harmonic phonons can't show.", "The sums over the modes don't count as values, since they need every mode to be real. With every imaginary mode, which is 9.0% of all, taken as a real one of the same size, the sums over the zone give a mean frequency of 110 cm⁻¹, a zero-point energy of 20.4 meV per atom, and at 298 K an entropy of 50.7 and a heat capacity of 24.0 J/(K·mol of atoms). The lowest gap in the spectrum runs from 66 to 86 cm⁻¹.", "The remaining notes are on the crystal's structure and ground state.", "Another structure of this formula, one from Alexandria in space group P2_1/c, lies 10 meV per atom below the crystal."]}, "run_times": {"this_property": ["Our DFT code, r²SCAN+rVV10 single point, 5 runs (10 atoms, 32 k-points): 13 to 26 s each on 4 vCPUs (AMD EPYC), summing to 1.8 min.", "Our DFT code, r²SCAN+rVV10 single point, 20 runs: from 8 s (20 atoms, 16 k-points) to 21 s (40 atoms, 8 k-points) on 16 vCPUs (AMD EPYC), summing to 5.1 min.", "Our DFT code, r²SCAN DFPT permittivity and Born charges with their ground state (10 atoms, 3×3×3 k-mesh, 4×4×4 k-mesh for the field's response in a reduced basis, 8×8×8 k-mesh for the sum of the electric susceptibility): 2.8 min on 4 vCPUs (AMD EPYC).", "phonopy, phonon spectrum and thermal properties from given force constants (10 atoms): 2 s on 4 vCPUs (AMD EPYC).", "phonopy, phonon density of states from given force constants (10 atoms): 2 s on 4 vCPUs (AMD EPYC).", "phonopy, phonon dispersion from given force constants (10 atoms): 2 s on 4 vCPUs (AMD EPYC).", "Together these used 1.7 vCPU-hours."]}}